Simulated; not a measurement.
{"formula": "La3ZnGaSe7", "space_group": "P6_3", "property": "point defect", "of": {"defect": "Li on Zn's site"}, "method": {"name": "r²SCAN+rVV10 supercell at one k-point, searched from several starting structures in PBEsol, corrected for its size, and set against HSE06's band edges", "program": "VASP 6.6.1, with our DFT code for the band edges and the permittivity, and pydefect 0.10.1 for the correction", "known_error": "Twenty-four acceptors' levels were 0.26 eV from measured ones on average, and mostly too deep; formation energies were 0.5 eV off for Schottky and Frenkel pairs, nearly all in halides, and a like calculation of neutral oxygen vacancies was 0.8 eV off."}, "notes": ["Charges from +1 to −1 were calculated, in a supercell of 48 atoms whose images lie 10.6 Å apart. There, at one mean-value k-point, away from Γ, VASP relaxed ten defect structures with PBEsol, and then, with r²SCAN+rVV10, the best at each charge that the defect held. A relaxation stops, often at its first step in the second functional, once it is predicted to gain under 4 meV more in the first or 8 meV in the second, and that gain is counted. One that runs out of steps may have up to 50 meV left. The size correction (after Kumagai and Oba) uses a static permittivity of 15.5 to 16.6 by axis.", "The remaining notes are on the crystal's structure and ground state.", "The gap in r²SCAN+rVV10 is typically 20 to 30% too narrow, by our tests."], "caution": "Some of these results are doubtful; see the notes after them.", "structure": {"cell": {"a": 10.616, "c": 6.366}, "sites": [["La", "6c", 0.1458, 0.3744, 0], ["Zn", "2a", 0, 0, 0.4359], ["Ga", "2b", "1/3", "2/3", 0.5872], ["Se", "2b", "1/3", "2/3", 0.2146], ["Se", "6c", 0.0934, 0.5736, 0.7328], ["Se", "6c", 0.1007, 0.2547, 0.4677]], "relaxed_in": "r²SCAN+rVV10", "starting_structure": "a guess, made by putting other elements into another crystal's structure, and relaxing or resizing it with learned potentials"}, "values": {"host_band_gap_eV": 2.45, "stable_charges": [0, -1], "transition_levels": [{"charges": "0/-1", "above_valence_band_eV": 0.03, "below_conduction_band_eV": 2.42, "kind": "shallow acceptor"}], "formation_energy_with_fermi_level_at_valence_band_top_eV": {"+1": 1.73, "0": 1.09, "-1": 1.12}, "formation_energy_with_fermi_level_in_mid_gap_eV": -0.11, "growth_for_these_energies": {"favours_the_defect": "most", "chemical_potentials_from_elements_at_0_K_eV": {"Li": -2.03, "Zn": -1.14}, "in_equilibrium_with": ["solid La₂Se₃ (structure by analogy)", "solid La₁₀Se₁₉ from the Materials Project", "solid LiGaSe₂ from the Materials Project"]}}, "ground_state": {"method": "r²SCAN+rVV10", "program": "our DFT code", "energy_above_hull_meV_per_atom": 0, "magnetic_order": "none"}, "notes_on_the_results": {"notes": ["Aligned by the mean electrostatic potential, HSE06's valence-band top lies 0.23 eV below r²SCAN+rVV10's, and its conduction-band bottom 0.21 eV above r²SCAN+rVV10's, whose gap is 2.01 eV with the supercell's settings. Unless it is said below, a deep level stays put while those edges move, so its depth changes by that edge's shift.", "The level (0/−1) is shallow: no deeper state of its hole was found by a search that began in PBEsol, and a hydrogen-like model with a calculated band mass of 0.59 free-electron masses binds it by roughly 0.032 eV. No positive state was found to be stable in the gap (though the crossing (+1/−1) lies only 0.31 eV inside the valence band).", "At a charge of −1, it has 3 Se at 2.46 to 2.49 Å and 1 Zn at 2.88 Å, where Zn had 3 Se at 2.37 Å, and lies 0.6 Å off the site.", "At a charge of +1 it or the atoms near it can rearrange, but the best such structure that was found misses being stable by 0.64 eV where it comes nearest: it has 3 Se at 2.39 to 2.44 Å, where Zn had 3 Se at 2.37 Å, and one Se atom has moved 1.0 Å towards the defect's site, and two Se have formed a bond of 2.50 Å.", "Much of the conduction-band bottom lies on La, whose 4f levels r²SCAN+rVV10 misplaces, so the defect's levels are less sure than usual.", "With the Fermi level less than 1.33 eV below the conduction-band bottom its energy is below zero, so it would form until it had pushed the Fermi level back.", "Only the nearest neighbours are listed, so longer bonds may be left out. HSE06 often makes so wide a gap too narrow, by a few tenths of an eV or, in the widest, by over 2 eV, so levels may lie further from one edge or both than is given, and one just inside the true gap may be missed. The edges' error also passes into the formation energies of charged states, and of those with a shallow or localised carrier."]}, "run_times": {"this_property": ["Our DFT code, r²SCAN single point (24 atoms, 36 k-points): 31 s on 4 vCPUs (AMD EPYC).", "Our DFT code, r²SCAN single point (24 atoms, 96 k-points): 16 s on 16 vCPUs (AMD EPYC).", "Our DFT code, r²SCAN single point with band energies, 2 runs (24 atoms, 36 k-points): 29 s (bands at 37 k-points) and 53 s (bands at 55 k-points) on 16 vCPUs (AMD EPYC).", "Our DFT code, r²SCAN single point with band energies, 2 runs (24 atoms): 40 s (36 k-points, bands at 6 k-points) and 63 s (45 k-points, bands at 4 k-points) on 4 vCPUs.", "Our DFT code, HSE06 single point with band energies (24 atoms, 36 k-points, bands at 3 k-points): 8.3 min on 32 vCPUs (Intel Xeon).", "Our DFT code, r²SCAN DFPT Γ-point phonons, permittivity and Born charges with their ground state (24 atoms, 45 k-points, further k-points of its own for the field's response): 7.8 min on 16 vCPUs (Intel Xeon).", "pydefect, finite-size charge corrections, 16 runs: 2 to 3 s each on 4 vCPUs, summing to 36 s.", "Its runs, timed or not, include those on the perfect crystal, and any on an element, but not those behind its hull of competing phases."]}}